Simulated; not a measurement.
{"formula": "La2AgGa3", "space_group": "Fmmm", "property": "electric field gradients and quadrupole couplings", "method": {"name": "r²SCAN", "program": "dft", "known_error": "In our tests on 74 crystals, 83 quadrupole couplings of various elements lay typically 10% from the measured ones, and within 25% four times in five, though small ones can be far off."}, "notes": ["The gradients are for atoms at rest. Vzz is the tensor's principal value of largest size. A coupling is the size of eQVzz/h, for the isotope's tabulated quadrupole moment Q (Stone, IAEA, INDC(NDS)-0833, 2021). A site's number counts its element's sites in the structure's order."], "caution": "Some of these results are doubtful; see the notes after them.", "structure": {"cell": {"a": 8.375, "b": 8.962, "c": 15.49}, "sites": [["La", "8f", 0.25, 0.25, 0.25], ["La", "8g", 0.2393, 0, 0], ["Ag", "8i", 0, 0, 0.168], ["Ga", "8i", 0, 0, 0.338], ["Ga", "16m", 0, 0.2415, 0.4187]], "relaxed_in": "r²SCAN", "starting_structure": "a calculated one from the Alexandria database"}, "values": {"sites": {"La1": {"Vzz_1e21_V_per_m2": 2.46, "asymmetry": 0.54, "isotope": "139La", "quadrupole_coupling_size_MHz": 12.3, "highest_NQR_line_MHz": 2.55}, "La2": {"Vzz_1e21_V_per_m2": 3.34, "asymmetry": 0.92, "isotope": "139La", "quadrupole_coupling_size_MHz": 16.6, "highest_NQR_line_MHz": 3.24}, "Ag": {"Vzz_1e21_V_per_m2": 19.3, "asymmetry": 0.03}, "Ga1": {"Vzz_1e21_V_per_m2": 1.99, "asymmetry": 0.63, "Vzz_axis": "along a", "isotope": "69Ga", "quadrupole_coupling_size_MHz": 8.23, "highest_NQR_line_MHz": 4.38}, "Ga2": {"Vzz_1e21_V_per_m2": 3.87, "asymmetry": 0.28, "Vzz_axis": "along a", "isotope": "69Ga", "quadrupole_coupling_size_MHz": 16.0, "highest_NQR_line_MHz": 8.11}}}, "ground_state": {"method": "r²SCAN", "program": "dft", "energy_above_hull_meV_per_atom": 34, "magnetic_order": "none"}, "notes_on_the_results": {"notes": ["By Löwdin's projections, Ga1's p orbital along the axis of Vzz holds 0.87 electrons, and the two across it 0.82 each on average; Ga2's p orbital along the axis of Vzz holds 0.78 electrons, and the two across it 0.82 each on average. These counts move charge from anions to cations, so they compare only between sites with like neighbours, and to about 0.03 electron. In our tests an imbalance of under 0.2 electron followed the gradient poorly.", "At La1, La2 and Ag, a coarser mesh of k-points may change the gradient by up to a quarter, or by 0.04 × 10²¹ V/m² where it is small.", "Where the asymmetry is near 1, Vzz's sign and axis say little."]}, "run_times": {"this_property": ["r²SCAN single point with electric field gradients (12 atoms, 720 k-points): 27 s on 16 vCPUs (AMD EPYC).", "r²SCAN single point with electric field gradients (12 atoms, 288 k-points): 36 s on 4 vCPUs (AMD EPYC).", "r²SCAN single point (12 atoms, 288 k-points): 44 s on 4 vCPUs (AMD EPYC).", "Together these used 13 vCPU-minutes."]}}